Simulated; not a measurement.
{"formula": "CuNiSe4", "space_group": "P2_1/c", "property": "band gap", "method": {"name": "HSE06, without phonons or spin–orbit coupling", "program": "dft", "known_error": "In our tests HSE06 left no gap in two magnets that are measured to have one of about 1 eV or more."}, "notes": ["The calculation keeps the crystal's symmetry, so it could miss a gap that needs orbitals or charges to order, or atoms to pair.", "The remaining notes are on the crystal's structure and ground state.", "Without a U, r²SCAN can turn an insulating sulfide or selenide with moments into a metal, as r²SCAN did GaV₄S₈ in our tests, though most such metals had no gap in HSE06 either.", "r²SCAN can give a metal moments that are too large, or that the real one lacks, and can choose the wrong order."], "values": {"band_gap_eV": 0.0}, "structure": {"cell": {"a": 6.077, "b": 6.068, "c": 6.059, "beta": 90.49}, "sites": [["Cu", "2a", 0, 0, 0], ["Ni", "2d", 0.5, 0, 0.5], ["Se", "4e", 0.1163, 0.1088, 0.3901], ["Se", "4e", 0.3927, 0.6163, 0.384]], "relaxed_in": "r²SCAN", "starting_structure": "a guess, made by putting other elements into another crystal's structure, and relaxing or resizing it with learned potentials"}, "ground_state": {"method": "r²SCAN", "program": "dft", "energy_above_hull_meV_per_atom": 0, "band_gap_eV": 0.0, "magnetic_order": "antiferromagnetic"}, "run_times": {"this_property": ["HSE06 single point with band energies, 2 runs (12 atoms, 90 k-points, spin-polarised): 2.2 min (bands at 5 k-points) and 2.7 min (bands at 6 k-points) on 16 vCPUs (AMD EPYC).", "PBEsol+U single point, 6 runs (12 atoms, 16 k-points, spin-polarised): 11 to 12 s each on 4 vCPUs (AMD EPYC), summing to 70 s.", "PBEsol+U search for the lowest filling of the orbitals (12 atoms, 16 k-points, spin-polarised, light settings): 26 s on 4 vCPUs (AMD EPYC).", "Together these used 85 vCPU-minutes."]}}